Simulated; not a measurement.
{"formula": "SnSe2", "space_group": "P6_3mc", "property": "lattice thermal conductivity", "of": {"temperature_K": 600}, "method": {"name": "the phonons' Boltzmann equation with three-phonon, four-phonon and isotope scattering, and wave-like tunnelling between branches, on forces from r²SCAN+rVV10", "program": "The DFT code, phono3py 4.13 and FourPhonon 1.3, with our own scripts for the force constants", "known_error": "In our test of r²SCAN+rVV10 near 300 K on 14 crystals of layers or chains, and none of molecules, it was typically a factor of 1.4 from the measured value, and mostly too high."}, "notes": ["The conductivity is a mean over directions, for the perfect lattice as it is at 0 K, whether or not that survives to this temperature.", "The force constants were fitted to the forces in 124 randomly displaced supercells, with Born charges found by perturbation theory with r²SCAN.", "Across weak bonds the value is the least sure: in three layered crystals, other random supercells moved it by 11 to 24%, and the ratio of the best direction to the worst by up to 37%.", "The strongest bonds set the cubic forces' share, which says little of a loosely held atom.", "The carriers' medians are weighted by the heat that each mode carries, and that of the free path needn't be the product of the other two. These medians follow whichever modes still carry the heat, so more scattering can raise them.", "The carriers' speed along a direction is only its part that way, and the figures that name no direction are of the mean.", "Branches are counted from the lowest at each wavevector.", "The phonons' mesh has 1,805 wavevectors, and a listed mode's share of the heat is that of all its equivalent wavevectors together. The modes nearest Γ also stand for the longer waves that the mesh misses, so their shares, and those of the lowest frequencies, depend on the mesh.", "Tunnelling between branches is in the conductivity, and is left out of the shares of the heat and of the medians.", "The grains' walls are taken to scatter every phonon. The values by axis within one grain have the bulk crystal's tunnelling.", "An element's sites are numbered in the order in which the structure lists them.", "Wavevectors q are in the reciprocal axes of the conventional cell.", "The values leave out spin–orbit coupling."], "caution": "The crystal's structure or ground state is in some doubt; see the notes after the results.", "values": {"conductivity_W_per_m_K": 3.4, "conductivity_by_axis_W_per_m_K": {"a": 4.8, "b": 4.8, "c": 0.74}, "isotopically_pure_conductivity_W_per_m_K": 3.5, "conductivity_in_100_nm_grains_W_per_m_K": 2.6, "conductivity_by_axis_within_one_100_nm_grain_W_per_m_K": {"a": 3.8, "b": 3.8, "c": 0.42}, "frequency_below_which_heat_is_carried_in_100_nm_grains_cm-1": {"50%": 60, "90%": 121}, "percent_of_heat_by_the_lowest_three_branches_in_100_nm_grains": 40, "lattice_thermal_diffusivity_mm2_per_s": 2.2, "isochoric_heat_capacity_MJ_per_m3_K": 1.56, "heat_carriers": {"median_free_path_nm": 16, "median_speed_km_per_s": 2.2, "median_lifetime_ps": 5.0, "percent_of_heat_capacity_that_carries_half_the_heat": 3.3}, "heat_carriers_along_the_best_direction": {"median_speed_km_per_s": 2.0, "median_lifetime_ps": 4.8, "percent_of_heat_capacity_that_carries_half_the_heat": 2.2}, "heat_carriers_along_the_worst_direction": {"median_speed_km_per_s": 1.2, "median_lifetime_ps": 35, "percent_of_heat_capacity_that_carries_half_the_heat": 0.1}, "frequency_below_which_heat_is_carried_cm-1": {"50%": 49, "90%": 111}, "percent_of_heat_by_frequency_cm-1": {"0 to 20": 11, "20 to 40": 28, "40 to 60": 19, "60 to 80": 14, "80 to 100": 13, "100 to 120": 7, "120 to 140": 2, "140 to 160": 2, "over 160": 4}, "percent_of_heat_by_branch": {"1": 11, "2": 11, "3": 24, "4": 12, "5": 19, "6": 14, "7 to 18": 9}, "modes_that_carry_the_most_heat": [{"branch": 3, "at": "q = (1/19, 0, 1/5)", "equivalent_wavevectors": 12, "frequency_cm-1": 24, "speed_km_per_s": 4.0, "lifetime_ps": 36, "percent_of_heat": 4.8}, {"branch": 3, "at": "q = (1/19, 0, 0)", "equivalent_wavevectors": 6, "frequency_cm-1": 23, "speed_km_per_s": 4.3, "lifetime_ps": 46, "percent_of_heat": 3.9}, {"branch": 2, "at": "q = (1/19, 0, 0)", "equivalent_wavevectors": 6, "frequency_cm-1": 14, "speed_km_per_s": 2.5, "lifetime_ps": 75, "percent_of_heat": 2.2}, {"branch": 2, "at": "q = (1/19, 0, 1/5)", "equivalent_wavevectors": 12, "frequency_cm-1": 15, "speed_km_per_s": 2.3, "lifetime_ps": 44, "percent_of_heat": 2.1}, {"branch": 5, "at": "q = (1/19, 1/19, 1/5)", "equivalent_wavevectors": 12, "frequency_cm-1": 40, "speed_km_per_s": 3.9, "lifetime_ps": 14, "percent_of_heat": 1.5}, {"branch": 1, "at": "q = (1/19, 0, 1/5)", "equivalent_wavevectors": 12, "frequency_cm-1": 12, "speed_km_per_s": 1.7, "lifetime_ps": 64, "percent_of_heat": 1.5}, {"branch": 5, "at": "q = (1/19, 0, 2/5)", "equivalent_wavevectors": 12, "frequency_cm-1": 28, "speed_km_per_s": 3.1, "lifetime_ps": 20, "percent_of_heat": 1.4}, {"branch": 3, "at": "q = (0, 0, 1/5)", "equivalent_wavevectors": 2, "frequency_cm-1": 12, "speed_km_per_s": 2.1, "lifetime_ps": 180, "percent_of_heat": 1.4}], "heat_capacity_weighted_anharmonic_linewidth_percent_of_frequency": 3.3, "cubic_forces_at_classical_thermal_displacements_percent_of_harmonic": 24, "four_phonon_percent_of_heat_carrying_phonons_scattering": 9, "tunnelling_percent_of_conductivity": 3}, "structure": {"cell": {"a": 3.825, "c": 12.457}, "sites": [["Sn", "2b", "1/3", "2/3", 0], ["Se", "2a", 0, 0, 0.1267], ["Se", "2b", "1/3", "2/3", 0.3735]], "relaxed_in": "r²SCAN+rVV10", "starting_structure": "a calculated one from the Alexandria database"}, "ground_state": {"method": "r²SCAN+rVV10", "program": "dft", "energy_above_hull_meV_per_atom": 0, "magnetic_order": "none"}, "notes_on_the_results": {"notes": ["The conductivity would be 11% higher without four-phonon scattering, and 4% lower in the relaxation-time approximation.", "Our own correction for the longest sound waves, which phono3py's mesh samples poorly, gives 7% of the conductivity.", "Tunnelling isn't calculated again for the mean values without four-phonon scattering, with one isotope of each element and in grains, but is held at 0.12 W/(m K).", "By the fitted force constants, the lowest optical mode at Γ is 23 cm⁻¹, moving the atoms mostly perpendicular to c, with 54% of its kinetic energy on Se (29% on Se1 and 25% on Se2) and 46% on Sn; and the lowest mode of the waves that double the cell, at A, is 16 cm⁻¹, moving the atoms mostly perpendicular to c, with 56% of its kinetic energy on Se (29% on Se1 and 27% on Se2) and 44% on Sn. Under 40 cm⁻¹ the fit can be off by tens of cm⁻¹, and can hide a weak instability.", "A separate calculation of its harmonic spectrum, by frozen waves, found no imaginary mode at its own wavevectors.", "The remaining notes are on the crystal's structure and ground state.", "At its size, the gap in r²SCAN+rVV10 is typically 20 to 40% too narrow, by our tests, and can be under half the real one."]}, "run_times": {"this_property": ["Drawing of randomly displaced supercells: 1 s on 4 vCPUs (AMD EPYC).", "r²SCAN+rVV10 single point, 98 runs: from 10 s (30 atoms, 10 k-points) to 22 s (30 atoms, 24 k-points) on 16 vCPUs (AMD EPYC), summing to 23 min.", "r²SCAN+rVV10 single point, 30 runs (18 atoms): from 19 s (18 k-points) to 29 s (20 k-points) on 4 vCPUs (AMD EPYC), summing to 12 min.", "r²SCAN DFPT permittivity and Born charges with their ground state (6 atoms, 192 k-points, 576-point k-mesh for the density and further k-points of its own for the field's response): 1.7 min on 4 vCPUs (AMD EPYC).", "phono3py and FourPhonon, phonon Boltzmann transport with three-phonon scattering and randomly sampled four-phonon processes, after a fit of force constants to given forces (6 atoms, 1,805 three-phonon q-points): 3.7 min on 16 vCPUs (AMD EPYC).", "Together these used 8.0 vCPU-hours."]}}